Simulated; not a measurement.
{"material": "amorphous Si₆₅Sr₃₅ oxide", "nominal_atomic_percent": {"O": 62.26, "Si": 24.53, "Sr": 13.21}, "how_its_cells_were_made": "The learned potential PET-MAD-S 1.6 cooled 6 melts of about 98 atoms (starting temperature 3600 to 4100 K) at 79 to 90 K/ps, with its pressure corrected to DFT's, to 45% of their starting temperature, and then to 300 K in a few ps. VASP, in r²SCAN+rVV10 without spin, then relaxed each glass's atoms and volume at 0 K. Springs kept the hot anions from pairing. So fast a quench leaves more disorder than a real glass has, and the composition may really crystallise or unmix.", "cell": "Number 1 of 6. One cell's values scatter about the glass's.", "atoms_in_the_cell": {"O": 61, "Si": 24, "Sr": 13}, "structure": {"method": "A learned potential's quench, last relaxed in r²SCAN+rVV10 by our DFT code.", "cubic_cell_side_angstrom": 11.227, "positions_angstrom": {"O": [[5.63, 5.41, 5.81], [6.27, 9.69, 9.23], [6.16, 9.69, 0.75], [0.48, 8.55, 5.67], [8.16, 10.63, 2.29], [2.81, 3.52, 10.95], [4.29, 9.86, 4.1], [5.48, 2.32, 9.87], [10.21, 5.48, 0.66], [3.01, 6.11, 0.41], [1.79, 6.23, 5.76], [10.36, 6.6, 6.66], [8.53, 10.29, 10.95], [4.94, 4.97, 10.31], [9.44, 6.52, 9.43], [4.05, 9.26, 10.63], [10.55, 9.43, 9.52], [0.29, 4.75, 8.32], [5.99, 1.23, 7.6], [4.27, 3.31, 4.83], [6.78, 9.73, 6.72], [0.89, 3.79, 1.33], [6.72, 2.99, 5.78], [3.49, 1.54, 8.3], [3.8, 6.96, 2.69], [7.12, 7.6, 5.02], [8.18, 2.11, 9.7], [1.07, 6.36, 2.16], [10.47, 4.79, 3.17], [6.15, 7.45, 10.56], [10.81, 2.06, 3.21], [0.89, 1.69, 6.67], [3.41, 0.5, 5.84], [6.87, 3.53, 0.44], [8.52, 2.47, 2.13], [3.43, 3.43, 2.29], [4.79, 3.57, 7.47], [6.02, 0.58, 5.06], [7.28, 4.92, 2.63], [5.08, 7.85, 7.48], [2.01, 1.39, 1.29], [9.09, 9.3, 5.48], [8.25, 7.83, 7.52], [2.07, 8.54, 1.37], [10.68, 10.68, 6.96], [4.27, 10.26, 7.7], [1.18, 3.51, 4.52], [9.91, 8.03, 0.41], [10.96, 10.4, 0.79], [2.66, 5.45, 9.12], [4.01, 1.12, 3.45], [0.64, 6.66, 10.34], [1.18, 7.34, 8.02], [8.33, 1.04, 6.43], [6.78, 0.89, 0.4], [5.96, 2.72, 2.81], [10.8, 1.12, 8.95], [9.74, 3.45, 5.25], [1.79, 10.87, 8.01], [11.0, 10.57, 4.27], [8.3, 5.2, 7.5]], "Si": [[0.69, 7.12, 6.45], [6.82, 1.4, 6.23], [5.62, 8.94, 10.58], [5.58, 9.32, 7.79], [7.44, 10.71, 0.9], [10.86, 3.43, 4.1], [10.03, 9.59, 10.99], [2.31, 2.95, 1.16], [3.21, 0.18, 7.44], [7.77, 8.55, 6.09], [7.28, 3.43, 2.04], [0.08, 5.11, 1.84], [0.41, 0.57, 7.72], [4.96, 2.21, 8.39], [9.17, 6.5, 7.8], [2.55, 7.02, 1.7], [1.12, 5.95, 8.93], [4.52, 0.08, 4.67], [10.64, 9.79, 5.62], [4.46, 2.71, 3.3], [6.93, 2.23, 10.68], [5.36, 3.88, 5.93], [10.29, 6.68, 10.79], [3.39, 4.98, 10.51]], "Sr": [[5.68, 6.02, 1.17], [1.76, 9.04, 9.88], [10.5, 1.64, 0.77], [4.49, 7.44, 5.01], [1.47, 1.13, 4.2], [6.09, 5.98, 8.51], [8.87, 0.89, 3.96], [8.14, 5.3, 4.85], [8.62, 10.93, 8.54], [2.03, 3.91, 6.63], [3.75, 10.38, 1.57], [9.65, 3.09, 7.72], [11.13, 8.79, 2.56]]}}, "density": {"method": "The volume that VASP's r²SCAN+rVV10 gave after the learned potential's quench.", "known_error": "It was 4% from the measured density (root mean square) in 45 oxide glasses and dense films.", "g_per_cm3": 3.27}, "thermal_conductivity": {"method": "Calculated by the harmonic theory of Allen and Feldman, in r²SCAN+rVV10 without spin, by our plane-wave PAW DFT code. That relaxed the cell's atoms again at its volume, to 0.003 eV/Å, and found its force constants by perturbation theory, at 500 eV and Γ. They were interpolated to 4×4×4 wavevectors, with the long-ranged forces of the Born charges. A mode's diffusivity sums its couplings to the others by the heat flux, and we gave that sum's delta function a Gaussian's standard deviation of 1.3 meV, which is four spacings of the lower half of the modes. The modes have Bose–Einstein statistics, and the structure is frozen at every temperature. Anharmonicity, the long free paths of sound waves, any electrons' heat and a film's interfaces are left out.", "known_error": "It usually reads low, and it failed its check on films. For about 55 bulk oxide glasses at room temperature, it gave a median 0.8 of the measured value, and 0.65 to 1.1 for eight in ten. About a quarter of those were measured as diffusivities, which we multiplied by our own heat capacities. For 19 oxide and nitride films the median was 0.8 too, but that range was 0.5 to 1.6, and it predicted the changes between one laboratory's films no better than assuming none. In–Zn and In–Ga–Zn oxides read 0.45 to 0.75, and no oxide of Hf or Zr could be checked. Other temperatures are nearly unchecked, and the cold values can be much lower still, as Si₃N₄'s was at 100 K.", "at_300_k_w_per_m_k": 0.575, "along_x_y_and_z_at_300_k_w_per_m_k": [0.58, 0.549, 0.597], "by_temperature_w_per_m_k": {"100 K": 0.337, "150 K": 0.431, "200 K": 0.495, "250 K": 0.541, "300 K": 0.575, "400 K": 0.624, "500 K": 0.654, "600 K": 0.675}}, "dielectric_response": {"method": "Perturbation theory in r²SCAN+rVV10 by our DFT code, on a shifted 2×2×2 mesh, with the ions' part from the harmonic modes at Γ. One soft mode can dominate that part in a cell.", "known_error": "These weren't themselves checked against measurements. In 356 oxide cells both constants were a median 2% above those of a method in VASP, whose static constant erred by about 25% against measured oxides. That one was 1.6 to 1.8 times too high for five of nine films with much La or Zr, and only 0.4 to 0.6 of the four highest measured constants, those of Nb₂O₅, SrTa₂O₆, LaLuO₃ and a bismuth borate.", "electronic_dielectric_constant": 2.56, "static_dielectric_constant": 8.34, "mean_born_charges_e": {"O": -1.73, "Si": 3.08, "Sr": 2.43}}, "run_times": ["r²SCAN+rVV10 relaxation, perturbation theory with a field and Allen–Feldman sums in our DFT code (98 atoms): 474 s on 16 vCPUs (AMD EPYC)."]}